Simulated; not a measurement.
{"material": "HfO2 with uncompensated vacancies on 1.56% of the O sites, as a (001) film at +2% biaxial strain", "wanted": "its permittivity, stiffness and piezoelectric constants", "series": ["HfO2 with n uncompensated anion vacancies, in a cell of 32 formula units, as a (001) film at +2% strain: the number n changes", "Fluorite oxides with 1 uncompensated anion vacancy, in a cell of 32 formula units, as a (001) film at +2% strain: the host changes", "HfO2 with 1 uncompensated anion vacancy, in a cell of 32 formula units, as a (001) film: the strain changes"], "method": "Plane-wave PAW DFT in our DFT code, at 0 K, in a neutral periodic cell of 32 formula units, Hf32O63, with a smooth cutoff centred at 570 eV (510 in HSE06). Structures were searched with the learned potential PET-MAD, and relaxed on the forces of r²SCAN+rVV10. Vacancies and guest anions are on the lowest sites that a search of each stress-free phase found. The search for the tetragonal phase leans against forms in which Hf and Zr lose their eighth bond, so such a form can lie lower. The film is a bulk cell with no surfaces, whose plane is held at this strain from the same composition's stress-free polar phase (positive is tensile). It can stretch and shear out of that plane. The other phases are clamped to that plane, each in the lowest of the orientations that fit it best. One that wasn't found may last in an orientation that fits less well. Values in r²SCAN, PBEsol and LDA are each relaxed again in that functional, on its own lattice. Gaps are between the last filled and the first empty level on four k-points that include Γ, after a search for lower electronic states, and HSE06's are on the r²SCAN+rVV10 structures. Optical permittivities and Born charges are by perturbation theory, on k-points that our DFT code refines. The ions' harmonic response, the stiffness and the Berry phases are by finite differences on the k-point (¼, ¼, ¼).", "definitions": "Permittivities are relative and at fixed strain, stiffnesses are at fixed field, and piezoelectric constants are the proper ones. All are those of one domain, with no part from moving walls, hopping defects or a change of phase. Axes 1, 2 and 3 are x, y and z, which lie along or near each cell's a, b and c. In the polar phase a is the long axis, and c points along the polarisation as counted from the fluorite structure. The tetragonal phase has a cell like the fluorite's, and its fourfold axis is that of its largest shift, which is usually a. d33f is along the normal of the film, with the plane across it clamped. A mean is a third of the trace. Stiffnesses are the slopes of the stress in the strained state, and C13 is that of σ3. The effective polar frequency is that at which one vibration with all the Born charges' strength would give the ions' part of the permittivity. The shifts are means along axis 3, for a field or a strain along it, and linearity is tested only there. Coordinations are Hoppe's effective ones.", "known_errors": ["Mean errors of r²SCAN+rVV10 against measurements at room temperature, with marks that were set beforehand: monoclinic and polar fluorites' static permittivity, 17% on 4 values (mark 25%); bulk yttria-stabilised zirconia's static permittivity, 21% on 4 values (mark 20%) and 44% on 1 change with doping, which misses; doped tetragonal and cubic films' static permittivity, 41% on 6 values (mark 25%), which misses; yttria-stabilised zirconia's optical permittivity, 9% on 1 value (mark 10%).", "For HfO2 and its alloys alone, the sizes were off by these amounts: static permittivity −31 to +145% (8 values).", "For ZrO2 and its alloys alone, the sizes were off by these amounts: static permittivity −11 to +27% (6 values); optical permittivity +9% (1 value).", "Laboratories differ by up to about half on these permittivities. Stiffnesses, piezoelectric constants, strained films and uncompensated vacancies weren't checked against measurements.", "Against denser k-meshes, in one or two doped cells, the semilocal permittivities, stiffnesses and e33 moved by 0.2% at most, and the shears' e by under 2%, but the one k-point splits tetragonal HfO2's two equal principal values by up to 6%.", "In 16 polar cells VASP, along our DFT code's patterns of shifts, differed on average by 2.9% in the ions' part of ε33, 3.7% in e33 and 0.6% in C33.", "In 3 doped hafnias, the standard deviation between two or three quasi-random arrangements was 0 to 2% in the monoclinic phase's mean static permittivity, 1 to 5% in the polar one's, 18 to 39% in the tetragonal one's and 7 to 43% in e33.", "In 5 doped zirconias, the standard deviation between two or three quasi-random arrangements was 0 to 1% in the monoclinic phase's mean static permittivity, 1 to 10% in the polar one's, 2 to 7% in the tetragonal one's and 3 to 32% in e33."], "phases": {"polar orthorhombic (Pca2₁)": {"mean_static_permittivity": {"r²SCAN+rVV10": 23.2, "r²SCAN": 24.2, "PBEsol": 24.7, "LDA": 23.2}, "static_permittivity_normal_to_the_film": {"r²SCAN+rVV10": 23.1, "r²SCAN": 24.3, "PBEsol": 24.2, "LDA": 22.4}, "static_permittivity_11_22_33": {"r²SCAN+rVV10": [20.2, 26.2, 23.1], "r²SCAN": [20.6, 27.7, 24.3], "PBEsol": [21.6, 28.4, 24.2], "LDA": [20.7, 26.4, 22.4]}, "mean_optical_permittivity": {"r²SCAN+rVV10": 4.89, "r²SCAN": 4.86, "PBEsol": 5.33, "LDA": 5.37}, "e33_C_per_m2": {"r²SCAN+rVV10": -2.13, "r²SCAN": -2.09, "PBEsol": -2.07, "LDA": -2.15}, "e31_C_per_m2": {"r²SCAN+rVV10": -2.66, "r²SCAN": -3.19, "PBEsol": -2.6, "LDA": -2.07}, "e32_C_per_m2": {"r²SCAN+rVV10": -1.72, "r²SCAN": -1.83, "PBEsol": -1.69, "LDA": -1.55}, "e15_C_per_m2": {"r²SCAN+rVV10": -0.51, "r²SCAN": -0.62, "PBEsol": -0.51, "LDA": -0.4}, "e24_C_per_m2": {"r²SCAN+rVV10": 0.46, "r²SCAN": 0.42, "PBEsol": 0.51, "LDA": 0.56}, "d33f_pm_per_V": {"r²SCAN+rVV10": -6.0, "r²SCAN": -5.86, "PBEsol": -6.12, "LDA": -6.21}, "C11_C22_C33_GPa": {"r²SCAN+rVV10": [292, 385, 355], "r²SCAN": [245, 379, 358], "PBEsol": [283, 366, 339], "LDA": [339, 388, 347]}, "C23_C13_C12_GPa": {"r²SCAN+rVV10": [111, 78, 93], "r²SCAN": [108, 63, 74], "PBEsol": [108, 80, 92], "LDA": [117, 101, 117]}, "C44_C55_C66_GPa": {"r²SCAN+rVV10": [93, 82, 119], "r²SCAN": [91, 71, 111], "PBEsol": [86, 76, 112], "LDA": [92, 89, 125]}, "gap_eV": {"r²SCAN+rVV10": 2.0, "r²SCAN": 1.99, "PBEsol": 1.64, "LDA": 1.59, "HSE06": 2.65}, "lattice_constants_A": {"r²SCAN+rVV10": [5.334, 5.117, 4.976], "r²SCAN": [5.349, 5.13, 4.996], "PBEsol": [5.331, 5.117, 4.972], "LDA": [5.285, 5.076, 4.922]}, "what_explains_them_in_r²SCAN+rVV10": {"volume_per_cation_site_A3": 33.96, "density_g_per_cm3": 10.269, "by_element": {"Hf": {"coordination": 6.6, "bond_A": 2.143, "bader_charge_e": 2.7, "mean_born_charge_e": 5.16, "shift_against_O_pm_per_MV_per_cm": 0.76, "shift_against_O_pm_per_percent_of_strain": -1.41}, "O": {"coordination": 3.4, "bond_A": 2.143, "bader_charge_e": -1.37, "mean_born_charge_e": -2.62}}, "mean_stress_in_the_plane_GPa": 8.8, "anions'_mean_polar_shift_A": 0.276, "vacancies'_and_guest_anions'_sites": [{"what": "anion vacancy", "bonded_sites": ["Hf", "Hf", "Hf", "Hf"]}], "effective_polar_frequency_per_cm": 290, "ions'_part_of_the_permittivity_33": {"linear": 18.4, "between fields of ±1 MV/cm": 18.4}, "with_the_ions_clamped": {"e33_C_per_m2": 0.58, "C33_GPa": 427}, "ions'_part_of_e33_C_per_m2": {"linear": -2.71, "between strains of ±0.5%": -2.72}}}, "tetragonal (P4₂/nmc)": {"not_found": "It relaxed to a structure nearer to the monoclinic phase. It ended 0.04 Å rms from the pure monoclinic phase, with 0 atoms over 0.7 Å from its sites, and 7% of the way to the tetragonal phase."}, "monoclinic (P2₁/c)": {"orientation": "It has its long axis (when stress-free) in the film's plane and its twofold axis in the film's plane.", "mean_static_permittivity": {"r²SCAN+rVV10": 17.3, "r²SCAN": 17.6, "PBEsol": 18.2, "LDA": 17.4}, "static_permittivity_normal_to_the_film": {"r²SCAN+rVV10": 19.8, "r²SCAN": 20.2, "PBEsol": 21.0, "LDA": 20.2}, "static_permittivity's_principal_values": {"r²SCAN+rVV10": [14.4, 17.4, 19.9], "r²SCAN": [14.8, 17.8, 20.3], "PBEsol": [15.2, 18.3, 21.1], "LDA": [14.5, 17.5, 20.2]}, "mean_optical_permittivity": {"r²SCAN+rVV10": 4.7, "r²SCAN": 4.68, "PBEsol": 5.1, "LDA": 5.13}, "gap_eV": {"r²SCAN+rVV10": 2.01, "r²SCAN": 2.02, "PBEsol": 1.58, "LDA": 1.47, "HSE06": 2.69}, "lattice_constants_A": {"r²SCAN+rVV10": [5.334, 5.117, 5.113], "r²SCAN": [5.349, 5.13, 5.127], "PBEsol": [5.331, 5.117, 5.114], "LDA": [5.285, 5.076, 5.07]}, "what_explains_them_in_r²SCAN+rVV10": {"angles_deg": [90.0, 99.7, 90.0], "volume_per_cation_site_A3": 34.39, "density_g_per_cm3": 10.138, "by_element": {"Hf": {"coordination": 6.6, "bond_A": 2.122, "bader_charge_e": 2.68, "mean_born_charge_e": 5.1, "shift_against_O_pm_per_MV_per_cm": 0.57}, "O": {"coordination": 3.4, "bond_A": 2.124, "bader_charge_e": -1.36, "mean_born_charge_e": -2.59}}, "mean_stress_in_the_plane_GPa": -0.1, "vacancies'_and_guest_anions'_sites": [{"what": "anion vacancy", "bonded_sites": ["Hf", "Hf", "Hf", "Hf"]}], "effective_polar_frequency_per_cm": 349, "ions'_part_of_the_permittivity_33": {"linear": 15.0, "between fields of ±1 MV/cm": 15.0}}}}, "changes": {"from": "HfO2 with uncompensated vacancies on 1.56% of the O sites, as a (001) film at 0% biaxial strain", "the polar phase's static permittivity normal to the film": {"r²SCAN+rVV10": 1.7, "r²SCAN": 2.3, "PBEsol": 2.0, "LDA": 1.5, "methods_agree_on_the_sign": "yes"}, "the polar phase's e33, in C/m²": {"r²SCAN+rVV10": -0.61, "r²SCAN": -0.71, "PBEsol": -0.62, "LDA": -0.55, "methods_agree_on_the_sign": "yes"}, "the polar phase's d33 with its plane clamped, in pm/V": {"r²SCAN+rVV10": -2.13, "r²SCAN": -2.37, "PBEsol": -2.24, "LDA": -2.05, "methods_agree_on_the_sign": "yes"}}, "r²SCAN+rVV10_structure_of_the_polar_phase": {"cell_A": [[10.669, 0.0, 0.0], [0.0, 10.234, 0.0], [-0.017, 0.013, 9.952]], "fractional_positions": {"Hf": "0.9818 0.9923 0.9980; 0.9828 0.9918 0.5024; 0.0189 0.7547 0.7481; 0.0167 0.7578 0.2495; 0.9838 0.4921 0.0007; 0.9839 0.4910 0.4989; 0.0157 0.2574 0.7502; 0.0156 0.2567 0.2492; 0.7640 0.9914 0.7546; 0.7655 0.9932 0.2505; 0.7359 0.7607 0.9995; 0.7334 0.7577 0.5010; 0.7659 0.4928 0.7499; 0.7661 0.4928 0.2496; 0.7337 0.2588 0.0006; 0.7342 0.2569 0.5006; 0.4836 0.9928 0.0002; 0.4848 0.9920 0.5002; 0.5165 0.7578 0.7499; 0.5164 0.7579 0.2491; 0.4843 0.4930 0.0003; 0.4843 0.4919 0.4995; 0.5165 0.2584 0.7503; 0.5153 0.2580 0.2500; 0.2662 0.9928 0.7490; 0.2656 0.9920 0.2501; 0.2335 0.7579 0.0003; 0.2348 0.7580 0.4992; 0.2668 0.4914 0.7493; 0.2659 0.4924 0.2495; 0.2335 0.2580 0.0001; 0.2339 0.2576 0.4994", "O": "0.8853 0.8573 0.6337; 0.8638 0.8568 0.3758; 0.8856 0.8544 0.1180; 0.9327 0.5925 0.8219; 0.8174 0.5907 0.5697; 0.9336 0.5907 0.3194; 0.8167 0.5910 0.0697; 0.8635 0.3575 0.8754; 0.8871 0.3575 0.6257; 0.8629 0.3572 0.3754; 0.8864 0.3582 0.1257; 0.9321 0.0888 0.8190; 0.8174 0.0903 0.5691; 0.9338 0.0896 0.3203; 0.8169 0.0929 0.0727; 0.6140 0.8934 0.8752; 0.6360 0.8923 0.6252; 0.6134 0.8922 0.3753; 0.6367 0.8937 0.1254; 0.6863 0.6621 0.8182; 0.5670 0.6587 0.5704; 0.6831 0.6591 0.3206; 0.5668 0.6610 0.0683; 0.6137 0.3943 0.8755; 0.6371 0.3924 0.6256; 0.6129 0.3918 0.3755; 0.6363 0.3931 0.1257; 0.6830 0.1607 0.8213; 0.5668 0.1592 0.5707; 0.6829 0.1584 0.3206; 0.5663 0.1598 0.0702; 0.3621 0.8584 0.8755; 0.3871 0.8574 0.6253; 0.3636 0.8576 0.3752; 0.3865 0.8579 0.1253; 0.4344 0.5908 0.8197; 0.3170 0.5906 0.5695; 0.4336 0.5910 0.3196; 0.3173 0.5914 0.0701; 0.3634 0.3574 0.8754; 0.3871 0.3574 0.6251; 0.3629 0.3578 0.3753; 0.3864 0.3580 0.1255; 0.4333 0.0911 0.8200; 0.3170 0.0907 0.5702; 0.4332 0.0911 0.3205; 0.3167 0.0911 0.0704; 0.1084 0.8892 0.8759; 0.1374 0.8918 0.6255; 0.1130 0.8924 0.3760; 0.1365 0.8923 0.1258; 0.1850 0.6579 0.8202; 0.0673 0.6583 0.5682; 0.1833 0.6595 0.3194; 0.0679 0.6581 0.0711; 0.1130 0.3923 0.8751; 0.1369 0.3915 0.6253; 0.1129 0.3918 0.3750; 0.1367 0.3927 0.1254; 0.1825 0.1579 0.8207; 0.0672 0.1582 0.5706; 0.1833 0.1591 0.3196; 0.0657 0.1609 0.0686"}}, "run_times": ["one phase's search with PET-MAD, and its r²SCAN+rVV10 relaxations in our DFT code, 3 runs (96 atoms): 83 to 106 s each on 4 vCPUs (AMD EPYC).", "r²SCAN+rVV10 single points in our DFT code with a vacancy on each distinct site, and relaxations with steps from PET-MAD, 3 runs (95 atoms): 320 to 441 s each on 4 vCPUs (AMD EPYC).", "one phase's r²SCAN+rVV10 relaxations in our DFT code as a clamped film, with starts and steps from PET-MAD, 3 runs (95 atoms): 305 to 635 s each on 8 vCPUs (Intel Xeon).", "r²SCAN+rVV10 relaxations and responses to fields and strains, for 2 phases, in our DFT code (95 atoms): 11,337 s on 16 vCPUs (Intel Xeon).", "the phases relaxed again in r²SCAN, in our DFT code, with steps from PET-MAD (95 atoms): 311 s on 8 vCPUs (Intel Xeon).", "r²SCAN relaxations and responses to fields and strains, for 2 phases, in our DFT code (95 atoms): 2,145 s on 16 vCPUs (Intel Xeon 6975P-C).", "the phases relaxed again in PBEsol, in our DFT code, with steps from PET-MAD (95 atoms): 192 s on 8 vCPUs (Intel Xeon).", "PBEsol relaxations and responses to fields and strains, for 2 phases, in our DFT code (95 atoms): 1,917 s on 16 vCPUs (Intel Xeon 6975P-C).", "the phases relaxed again in LDA, in our DFT code, with steps from PET-MAD (95 atoms): 189 s on 8 vCPUs (AMD EPYC).", "LDA relaxations and responses to fields and strains, for 2 phases, in our DFT code (95 atoms): 2,497 s on 16 vCPUs (Intel Xeon).", "HSE06 single points in our DFT code, with a search for lower electronic states (95 atoms): 24 s on one H100."]}